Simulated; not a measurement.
{"formula": "SrZrO3", "space_group": "I4/mcm", "property": "point defect", "of": {"defect": "Al on Zr's site"}, "method": {"name": "r²SCAN supercell at one k-point, searched from several starting structures in PBEsol, corrected for its size, and set against HSE06's band edges", "program": "VASP 6.6.1, with our DFT code for the band edges and the permittivity, and pydefect 0.10.1 for the correction", "known_error": "Twenty-four acceptors' levels were 0.26 eV from measured ones on average, and mostly too deep, and localised holes were up to 0.8 eV too deep; formation energies were 0.5 eV off for Schottky and Frenkel pairs, nearly all in halides, and a like calculation of neutral oxygen vacancies was 0.8 eV off."}, "notes": ["Charges from +3 to −1 were calculated, in a supercell of 60 atoms whose images lie 10.0 Å apart. There, at one mean-value k-point, away from Γ, VASP relaxed 16 defect structures with PBEsol, and then, with r²SCAN, the best at each charge that the defect held. A relaxation stops, often at its first step in the second functional, once it is predicted to gain under 4 meV more in the first or 8 meV in the second, and that gain is counted. One that runs out of steps may have up to 50 meV left. The size correction (after Kumagai and Oba) uses a static permittivity of 30 to 52 by axis.", "The remaining notes are on the crystal's structure and ground state.", "A real form can lie above another if it is made at high pressure or temperature. DFT can also misrank two forms, as r²SCAN puts rutile above anatase, and hcp Co above bcc.", "The gap in r²SCAN is typically 20 to 30% too narrow, by our tests."], "caution": "Some of these results are doubtful; see the notes after them.", "structure": {"cell": {"a": 5.771, "c": 8.358}, "sites": [["Sr", "4b", 0, 0.5, 0.25], ["Zr", "4c", 0, 0, 0], ["O", "4a", 0, 0, 0.25], ["O", "8h", 0.192, 0.692, 0]], "relaxed_in": "r²SCAN", "starting_structure": "a calculated one from the Materials Project"}, "values": {"host_band_gap_eV": 5.22, "stable_charges": [2, 1, 0, -1], "transition_levels": [{"charges": "+2/+1", "above_valence_band_eV": 0.92, "below_conduction_band_eV": 4.3}, {"charges": "+1/0", "above_valence_band_eV": null, "below_conduction_band_eV": null}, {"charges": "0/-1", "above_valence_band_eV": 1.21, "below_conduction_band_eV": 4.02, "kind": "hole localised at the defect"}], "formation_energy_with_fermi_level_at_valence_band_top_eV": {"+2": -0.3, "+1": 0.62, "0": 1.59, "-1": 2.8}, "formation_energy_with_fermi_level_in_mid_gap_eV": 0.19, "growth_for_these_energies": {"favours_the_defect": "most", "chemical_potentials_from_elements_at_0_K_eV": {"Al": -7.03, "Zr": -9.7}, "in_equilibrium_with": ["O₂ gas at 1000 K and 1 bar", "solid Sr₄Zr₃O₁₀ from the Materials Project", "solid Sr₃Al₄O₉ (structure by analogy)"]}, "unpaired_electrons": {"+2": 1, "+1": 0, "0": 1, "-1": 0}, "capture_of_a_carrier": {"charge_before": 0, "captures": "electron", "zero_phonon_line_eV": 4.02, "relaxation_energy_eV": 1.22, "mean_phonon_energy_meV": 55, "huang_rhys_factor": 22.2, "classical_barrier_to_nonradiative_capture_eV": 1.6, "emission_peak_if_radiative_eV": 2.8, "emission_width_at_300_K_eV": 0.69}}, "ground_state": {"method": "r²SCAN", "program": "our DFT code", "energy_above_hull_meV_per_atom": 10, "magnetic_order": "none"}, "notes_on_the_results": {"notes": ["The perfect crystal gains by a distortion that a defect or a carrier set off in another calculation, so it is probably unstable at 0 K, and these numbers are for the undistorted form.", "Aligned by the mean electrostatic potential, HSE06's valence-band top lies 0.71 eV below r²SCAN's, and its conduction-band bottom 0.29 eV above r²SCAN's, whose gap is 4.22 eV with the supercell's settings. Unless it is said below, a deep level stays put while those edges move, so its depth changes by that edge's shift.", "The level (+1/0) isn't settled, since if the localised hole comes out too deep, it comes out too near the valence band. The crossing (+1/−1) doesn't depend on that, and lies 1.09 eV above the valence-band top. At the level (0/−1) the hole is localised on a single O (one with 1 Al, 4 Sr and 1 Zr neighbours). Its energy is taken from the orbital that it empties, in the distorted cell with that orbital filled, since r²SCAN would spread it out, and moves with the valence-band top from r²SCAN to HSE06.", "At a charge of −1, it has 6 O at 1.96 to 2.01 Å, where Zr had 6 O at 2.09 Å. At a charge of +1, it has 6 O at 1.80 to 2.11 Å, where Zr had 6 O at 2.09 Å, and lies 0.3 Å off the site, and one O atom has moved 1.0 Å off its site. At a charge of +2, with one unpaired electron and 72% of the atoms' spin on two O, it has 5 O at 1.77 to 2.03 Å, where Zr had 6 O at 2.09 Å (of which 1 O is now 2.31 Å away), and lies 0.5 Å off the site, and one O atom has moved 1.3 Å off its site. At a charge of 0 the defect has the localised hole. 69% of its orbital is on one O, with 17% in all on two more O nearby. The first O's bond to Al, of 1.97 Å, shortens by 0.03 Å, its bond to Zr, of 2.12 Å, lengthens by 0.28 Å, and its 4 bonds to Sr, of 2.60 to 3.03 Å, lengthen by between 0.02 and 0.09 Å.", "At a charge of 0 the defect can capture an electron from the conduction-band bottom, which frees 4.02 eV. The atoms then move, by 2.6 amu^½ Å in mass-weighted distance, and give 1.22 eV to phonons, so the emission peaks at 2.80 eV. Of that relaxation, 0.45 eV is the correction for the cell's size, mostly for the ions' polarisation beyond it. The motion and its forces are only those within the cell. By the forces that set off that motion, the phonons' mean energy is 55 meV, and so the Huang–Rhys factor is 22. That makes the band 0.61 eV wide at half its height in the cold, and 0.69 eV at 300 K. The two states' parabolas cross 1.6 eV up, which is the classical barrier to capture without light. Any error in HSE06's gap passes into these energies. Stiff modes rule the phonons' mean energy, so the Huang–Rhys factor is a lower bound. In our tests in GaN, this method's emission peaks were 0.15 to 0.9 eV too low.", "By this method a hole also traps itself in the perfect crystal, by 0.56 eV, so no more than the rest of its depth binds it to the defect.", "These numbers aren't settled, and are only for information. Counted from the valence-band top, the runs put the level (+1/0) at 0.97 eV.", "O₂ is taken as no richer than at 1000 K and 1 bar, and all else is at 0 K. With the Fermi level less than 0.15 eV above the valence-band top, or less than 2.43 eV below the conduction-band bottom, its energy is below zero, so it would form until it had pushed the Fermi level back.", "The charges +1 and 0 are stable by 0.12 eV at most, which is within this method's error, so they may not all be stable. This Al has no valence electron left to give once the defect's charge is −1, so at +1 the further holes are on the host's atoms, some of which may have formed a new bond. Only the nearest neighbours are listed, so longer bonds may be left out. HSE06 often makes so wide a gap too narrow, by a few tenths of an eV or, in the widest, by over 2 eV, so levels may lie further from one edge or both than is given, and one just inside the true gap may be missed. The edges' error also passes into the formation energies of charged states, and of those with a shallow or localised carrier.", "The remaining notes are on the crystal's structure and ground state.", "The crystal lies 10 meV per atom above another structure of this formula, a measured one (COD 1528398) in space group Pnma."]}, "run_times": {"this_property": ["Our DFT code, r²SCAN single point (10 atoms, 75 k-points): 4 s on 4 vCPUs (AMD EPYC).", "Our DFT code, HSE06 single point with band energies (10 atoms, 75 k-points, bands at 3 k-points): 31 s on 16 vCPUs (AMD EPYC).", "Our DFT code, r²SCAN single point with band energies (10 atoms, 5×5×5 k-mesh, bands at 4 k-points): 5 s on 4 vCPUs (AMD EPYC).", "Our DFT code, r²SCAN DFPT Γ-point phonons, permittivity and Born charges with their ground state (10 atoms, 75 k-points, further k-points of its own for the field's response): 15 s on 16 vCPUs (AMD EPYC).", "pydefect, finite-size charge corrections, 26 runs: 1 to 3 s each on 4 vCPUs (AMD EPYC), summing to 50 s.", "Its runs, timed or not, include those on the perfect crystal, and any on an element, but not those behind its hull of competing phases."]}}